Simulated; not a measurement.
{"formula": "Ag2IrF8", "space_group": "C2/m", "property": "Bader charges", "method": {"name": "r²SCAN+rVV10, with Bader's analysis of the density", "program": "our DFT code", "known_error": "In our tests on over 100 crystals, our DFT code's and VASP's mean charges of an element differed by 0.01 e in the median, and by about 0.3 e at most, in perchlorates, where our DFT code's match a calculation with all the electrons."}, "notes": ["Sites are numbered by element in the order of the structure's list, and are given only where an element's atoms differ by 0.05 e or more.", "A Bader charge is not an oxidation state: in a salt it's usually smaller, and in an alloy it also counts how the atoms share the space.", "Our own script averages the atoms' charges, and gives any maximum of the density on a bond between two like atoms of a non-metal or metalloid to those atoms.", "Electrons between the atoms, as in an electride, count as an atom's unless the density has a maximum there.", "The values leave out spin–orbit coupling.", "The remaining notes are on the crystal's structure and ground state.", "Without a U, r²SCAN+rVV10 can turn an insulating oxide or halide with moments into a metal.", "The magnetic orders were compared without spin–orbit coupling, which is strong on Ir, and can change which is lowest.", "r²SCAN+rVV10 can give a metal moments that are too large, or that the real one lacks, and can choose the wrong order."], "caution": "The crystal's structure or ground state is in some doubt; see the notes after the results.", "structure": {"cell": {"a": 9.27, "b": 7.58, "c": 4.416, "beta": 83.03}, "sites": [["Ag", "4i", 0.3634, 0, 0.2759], ["Ir", "2a", 0, 0, 0], ["F", "4i", 0.1242, 0, 0.3154], ["F", "4i", 0.3978, 0, 0.7649], ["F", "8j", 0.1213, 0.1795, 0.8133]], "relaxed_in": "r²SCAN+rVV10", "starting_structure": "a calculated one from the Alexandria database"}, "values": {"mean_charges_e": {"Ag": 1.13, "Ir": 2.45, "F": -0.59}, "charges_of_unlike_sites_e": {"F1": -0.57, "F2": -0.64, "F3": -0.57}, "mean_basin_volumes_Å3": {"Ag": 16.9, "Ir": 10.9, "F": 13.7}}, "ground_state": {"method": "r²SCAN+rVV10", "program": "our DFT code", "energy_above_hull_meV_per_atom": 42, "magnetic_order": "ferromagnetic", "kind_of_order_is_decided_in_this_method": false}, "notes_on_the_results": {"notes": ["The remaining notes are on the crystal's structure and ground state.", "The magnetic order is undecided, since the lowest states are too close to rank with confidence.", "Spin–orbit coupling takes the ground state's density of states at the Fermi level from 0.44 to 0.54 per eV per atom."]}, "run_times": {"this_property": ["Our DFT code, r²SCAN+rVV10 single point with Bader charges (11 atoms, 640 k-points, spin-polarised): 75 s on 16 vCPUs (AMD EPYC)."]}}